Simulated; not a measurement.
{"formula": "Ge2MoF8", "space_group": "P-1", "property": "band gap", "method": {"name": "HSE06, without phonons or spin–orbit coupling", "program": "dft", "known_error": "In our one test on a magnet of a 4d or 5d metal HSE06's gap was about 2 eV wider than the measured one, and in 44 magnetic insulators of 3d metals it missed by 0.7 eV on average."}, "notes": ["The least direct gap is taken within one spin.", "An atomic sphere holds only a third to three quarters of a 4d or 5d ion's spin.", "Coordinates of k are in the reciprocal axes of the conventional cell.", "The remaining notes are on the crystal's structure and ground state.", "r²SCAN+U+rVV10 can choose the wrong magnetic order, or give one to a crystal that really has none."], "caution": "The crystal's structure or ground state is in some doubt; see the notes after the results.", "structure": {"cell": {"a": 4.921, "b": 5.304, "c": 6.498, "alpha": 75.03, "beta": 72.01, "gamma": 87.57}, "sites": [["Ge", "2i", 0.2868, 0.3976, 0.3298], ["Mo", "1a", 0, 0, 0], ["F", "2i", 0.093, 0.6989, 0.5282], ["F", "2i", 0.1708, 0.6453, 0.086], ["F", "2i", 0.249, 0.144, 0.1287], ["F", "2i", 0.29, 0.0922, 0.7156]], "relaxed_in": "r²SCAN+U+rVV10 (U = 2.7 eV on Mo)", "starting_structure": "a calculated one from the Alexandria database"}, "values": {"band_gap_eV": 2.25, "gap_type": "indirect", "valence_top_at": "zone-boundary point k = (0, 0.5, 0.5)", "conduction_bottom_at": "zone-boundary point k = (0.5, −0.5, 0)", "least_direct_gap_eV": 2.3, "least_direct_gap_at": "zone-boundary point k = (0.5, −0.5, 0)", "sizes_of_the_largest_moments_within_atomic_spheres_μB": {"Mo": 1.07}}, "ground_state": {"method": "r²SCAN+U+rVV10", "program": "dft", "energy_above_hull_meV_per_atom": 106, "band_gap_eV": 1.91, "magnetic_order": "ferromagnetic", "kind_of_order_is_decided_in_this_method": false}, "notes_on_the_results": {"notes": ["Both edges belong to the majority spin.", "The remaining notes are on the crystal's structure and ground state.", "The crystal's relaxation moved far from the starting structure.", "The magnetic order is undecided, since the lowest states are too close to rank with confidence.", "The gap depends on the order: in r²SCAN+U+rVV10 and on the same k-points, another state, with opposed spins and no net moment, has a gap that is 0.14 eV wider.", "The gap in r²SCAN+U+rVV10 may be too narrow, but a U on Mo or W can also open a gap in a crystal that is really a metal."]}, "run_times": {"this_property": ["HSE06 single point with band energies, 2 runs (11 atoms, 48 k-points, bands at 4 k-points, spin-polarised): 22 to 29 s each on 16 vCPUs (AMD EPYC).", "PBEsol+U single point, 2 runs (11 atoms, 18 k-points, spin-polarised): 6 to 7 s each on 4 vCPUs (AMD EPYC).", "PBEsol+U search for the lowest filling of the orbitals (11 atoms, 18 k-points, spin-polarised, light settings): 35 s on 4 vCPUs (AMD EPYC).", "Together these used 17 vCPU-minutes."]}}